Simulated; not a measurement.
{"formula": "AgCuGa2Se4", "space_group": "I-4", "property": "point defect", "of": {"defect": "Si on Ga's site", "site": ["Ga", "2b", 0, 0, 0.5]}, "method": {"name": "r²SCAN supercell at one k-point, searched from several starting structures in PBEsol, corrected for its size, and set against HSE06's band edges", "program": "VASP 6.6.1, with our DFT code for the band edges and the permittivity, and pydefect 0.10.1 for the correction"}, "notes": ["Only the nearest neighbours are listed, so longer bonds may be left out.", "The remaining notes are on the crystal's structure and ground state.", "r²SCAN puts Cu's and Ag's filled d levels too high, so such a compound's gap is typically 0.6 to 1.1 eV too narrow, and can close."], "values": {"host_band_gap_eV": 1.31, "stable_charges": [1, 0], "transition_levels": [{"charges": "+1/0", "above_valence_band_eV": 1.3, "below_conduction_band_eV": 0.01, "kind": "shallow donor"}], "formation_energy_with_fermi_level_at_valence_band_top_eV": {"+1": -0.23, "0": 1.06, "-1": 3.12}, "formation_energy_with_fermi_level_in_mid_gap_eV": 0.42, "growth_for_these_energies": {"favours_the_defect": "most", "chemical_potentials_from_elements_at_0_K_eV": {"Si": 0.0, "Ga": -0.6}, "in_equilibrium_with": ["the phases into which the crystal would decompose, in its place", "elemental Ag", "solid AgGaSe₂ from the Materials Project", "solid AgGaSiSe₄ from Alexandria"]}}, "structure": {"cell": {"a": 5.785, "c": 11.144}, "sites": [["Ag", "2a", 0, 0, 0], ["Cu", "2c", 0, 0.5, 0.25], ["Ga", "2b", 0, 0, 0.5], ["Ga", "2d", 0, 0.5, 0.75], ["Se", "8g", 0.2352, 0.2361, 0.3682]], "relaxed_in": "r²SCAN", "starting_structure": "a calculated one from the Materials Project"}, "ground_state": {"method": "r²SCAN", "program": "our DFT code", "energy_above_hull_meV_per_atom": 11, "magnetic_order": "none"}, "notes_on_the_results": {"notes": ["Charges from +1 to −1 were calculated, in a supercell of 48 atoms whose images lie 10.7 Å apart. There, at one mean-value k-point, away from Γ, VASP relaxed 14 defect structures with PBEsol, and then, with r²SCAN, the best at each charge that the defect held. A relaxation stops, often at its first step in the second functional, once it is predicted to gain under 4 meV more in the first or 8 meV in the second, and that gain is counted. One that runs out of steps may have up to 50 meV left. The size correction (after Kumagai and Oba) uses a static permittivity of 11.4 to 11.9 by axis. Of two sites it is on the one that is lowest at a charge of +1, by 0.11 eV in PBEsol. Its other charges were started only there, and on another site its levels may differ.", "Aligned by the mean electrostatic potential, HSE06's valence-band top lies 0.52 eV below r²SCAN's, and its conduction-band bottom 0.22 eV above r²SCAN's, whose gap is 0.56 eV with the supercell's settings. Unless it is said below, a deep level stays put while those edges move, so its depth changes by that edge's shift.", "The level (+1/0) is shallow: no deeper state of its electron was found by a search that began in PBEsol, and a hydrogen-like model with a calculated band mass of 0.11 free-electron masses binds it by roughly 0.011 eV. No negative state was found to be stable in the gap (though the crossing (+1/−1) lies only 0.37 eV inside the conduction band).", "At a charge of +1, it has 4 Se at 2.32 Å, where Ga had 4 Se at 2.42 Å.", "At a charge of −1 it or the atoms near it can rearrange, but the best such structure that was found misses being stable by 0.74 eV where it comes nearest: it has 3 Se at 2.42 to 2.52 Å, 1 Cu at 2.59 Å and 1 Ag at 2.81 Å, where Ga had 4 Se at 2.42 Å (of which 1 Se is now 3.87 Å away), and lies 1.7 Å off the site.", "These energies put the crystal 11 meV per atom above its competing phases of other formulas, which is within the functional's error, so it is taken as level with them, which narrows the chemical potentials' range or fixes them.", "With the Fermi level less than 0.23 eV above the valence-band top its energy is below zero, so it would form until it had pushed the Fermi level back."], "on_the_method": {"known_error": "Twenty donors' levels were 0.15 eV from measured ones on average, but the seven deeper than 0.1 eV were 0.4 off and the worst 1.4; formation energies were 0.5 eV off for Schottky and Frenkel pairs, nearly all in halides, and a like calculation of neutral oxygen vacancies was 0.8 eV off."}}, "run_times": {"this_property": ["Our DFT code, r²SCAN single point (8 atoms, 4×4×4 k-mesh): 13 s on 4 vCPUs (Intel Xeon).", "Our DFT code, HSE06 single point with band energies (8 atoms, 75 k-points, bands at 1 k-point): 63 s on 16 vCPUs (Intel Xeon).", "Our DFT code, r²SCAN single point with band energies (8 atoms, 5×5×5 k-mesh, bands at 4 k-points): 13 s on 4 vCPUs (Intel Xeon).", "Our DFT code, r²SCAN DFPT Γ-point phonons, permittivity and Born charges with their ground state (8 atoms, 200 k-points, further k-points of its own for the field's response): 2.5 min on 16 vCPUs (AMD EPYC).", "pydefect, finite-size charge corrections, 17 runs: 2 to 4 s each on 4 vCPUs (AMD EPYC), summing to 42 s.", "Its runs, timed or not, include those on the perfect crystal, and any on an element, but not those behind its hull of competing phases."]}}